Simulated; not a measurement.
{"formula": "BaAl2", "space_group": "Fd-3m", "property": "Bader charges", "method": {"name": "r²SCAN, with Bader's analysis of the density", "program": "our DFT code", "known_error": "In our tests on over 100 crystals, our DFT code's and VASP's mean charges of an element differed by 0.01 e in the median, and by about 0.3 e at most, in perchlorates, where our DFT code's match a calculation with all the electrons."}, "notes": ["A Bader charge is not an oxidation state: in a salt it's usually smaller, and in an alloy it also counts how the atoms share the space.", "Our own script averages the atoms' charges, and gives any maximum of the density on a bond between two like atoms of a non-metal or metalloid to those atoms.", "Electrons between the atoms, as in an electride, count as an atom's unless the density has a maximum there.", "The remaining notes are on the crystal's structure and ground state.", "A real form can lie above another if it is made at high pressure or temperature. DFT can also misrank two forms, as r²SCAN puts rutile above anatase, and hcp Co above bcc."], "caution": "The crystal's structure or ground state is in some doubt; see the notes after the results.", "values": {"mean_charges_e": {"Ba": 0.99, "Al": -0.49}, "mean_basin_volumes_Å3": {"Ba": 26.5, "Al": 25.2}}, "structure": {"origin_choice": 2, "cell": {"a": 8.505}, "sites": [["Ba", "8a", 0.125, 0.125, 0.125], ["Al", "16d", 0.5, 0.5, 0.5]], "relaxed_in": "r²SCAN", "starting_structure": "a calculated one from the Materials Project"}, "ground_state": {"method": "r²SCAN", "program": "our DFT code", "energy_above_hull_meV_per_atom": 59, "magnetic_order": "none"}, "notes_on_the_results": {"notes": ["The remaining notes are on the crystal's structure and ground state.", "Another structure of this formula, one built by analogy with a form of SrAl₂, in space group P4/nmm, lies 54 meV per atom below the crystal."]}, "run_times": {"this_property": ["Our DFT code, r²SCAN single point with Bader charges (6 atoms, 8×8×8 k-mesh): 5 s on 4 vCPUs (AMD EPYC)."]}}